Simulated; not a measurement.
{"formula": "C10H10Br2CdN2", "space_group": "Pnnm", "property": "orbital make-up of the electronic states", "method": {"name": "r²SCAN+rVV10, with Löwdin's projections of the states", "program": "our DFT code", "known_error": "In our tests on 61 crystals, our DFT code and VASP agreed within 0.05 eV on a centre and 1 point on a share nine times in ten, but another choice of orbitals often changes a share by 10 to 60% of itself, and typically moves a centre by 0.1 eV, or by 0.3 for an early metal's d and 0.7 for a metal's p."}, "notes": ["Our DFT code projects the states on free atoms' orbitals, made orthogonal by Löwdin's method, and our own script averages over energy, so counts and shares are approximate.", "A shell's centre is the mean energy of the middle 80% of its filled states, over all its element's atoms, and its marks are the means around their 10% and 90% points. Its count includes its share of the bonds, so a formally empty shell has one too.", "In our tests against measurement (in arXiv:1505.05245 and arXiv:2007.11150), r²SCAN put the d states of Zn and Cd 1.6 to 3.2 eV too high.", "Energies are from the valence-band top, and states are counted down to −12 eV, or −17 for Cd 4d. A shell may have gaps between its marks, so its centre is a mean and needn't be a level. Weight in a distant band can pull a mark far out, and the centre too.", "The shares of the highest filled and the lowest empty state are means over any states that are degenerate with them. Those within 0.3 eV can differ, since a flatter band nearby can outweigh that state.", "The rest of the states lies in shells that aren't named, such as most elements' outer s, or in no orbital, as between the atoms. Most metals' empty p shells aren't projected on, so their neighbours' counts and shares take in part of that weight.", "These states are calculated without spin–orbit coupling, which would split Br 4p.", "The remaining notes are on the crystal's structure and ground state.", "The gap in r²SCAN+rVV10 is typically 20 to 30% too narrow, by our tests."], "caution": "Some of these results are doubtful; see the notes after them.", "structure": {"cell": {"a": 8.423, "b": 18.339, "c": 3.899}, "sites": [["N", "4g", 0.1809, 0.0956, 0], ["H", "4g", -0.001, 0.1701, 0], ["H", "4g", 0.1808, 0.2789, 0], ["H", "4g", 0.3741, 0.0273, 0], ["H", "4g", 0.4272, 0.8717, 0], ["H", "4g", 0.4718, 0.2574, 0], ["Cd", "2a", 0, 0, 0], ["C", "4g", 0.1271, 0.1642, 0], ["C", "4g", 0.2278, 0.2239, 0], ["C", "4g", 0.3375, 0.0839, 0], ["C", "4g", 0.3905, 0.2117, 0], ["C", "4g", 0.4469, 0.1405, 0], ["Br", "4g", 0.3202, 0.4281, 0]], "relaxed_in": "r²SCAN+rVV10", "starting_structure": "a measured one from the Crystallography Open Database"}, "values": {"filled_shells": {"N 2p": {"electrons_per_atom": 3.6, "centre_eV": -4.53, "lower_mark_eV": -10.0, "upper_mark_eV": -1.3}, "H 1s": {"electrons_per_atom": 0.7, "centre_eV": -6.11, "lower_mark_eV": -10.3, "upper_mark_eV": -3.3}, "Cd 4d": {"electrons_per_atom": 10.0, "centre_eV": -6.78, "lower_mark_eV": -7.0, "upper_mark_eV": -6.1}, "C 2p": {"electrons_per_atom": 2.9, "centre_eV": -5.1, "lower_mark_eV": -10.0, "upper_mark_eV": -1.5}, "Br 4p": {"electrons_per_atom": 5.7, "centre_eV": -1.06, "lower_mark_eV": -2.7, "upper_mark_eV": -0.4}}, "shares_within_0.3_eV_of_the_valence_band_top_percent": {"Br 4p": 92, "Cd 4d": 4, "C 2p": 2, "N 2p": 1, "the rest": 1}, "shares_within_0.3_eV_of_the_conduction_band_bottom_percent": {"C 2p": 67, "N 2p": 26, "H 1s": 1, "the rest": 6}, "shares_of_the_highest_filled_state_percent": {"Br 4p": 93, "Cd 4d": 4, "C 2p": 3}, "shares_of_the_lowest_empty_state_percent": {"C 2p": 67, "N 2p": 25, "H 1s": 1, "the rest": 6}}, "ground_state": {"method": "r²SCAN+rVV10", "program": "our DFT code", "energy_above_hull_meV_per_atom": 186, "magnetic_order": "none"}, "notes_on_the_results": {"notes": ["What a shell has below the lowest energy that is counted, as in the 2s bands of N, O and F, is left out, so its count can be short. That limit may run through a band here, so the marks and centres of N 2p and H 1s may depend on it."]}, "run_times": {"this_property": ["Our DFT code, r²SCAN+rVV10 single point with density of states (50 atoms, 63 k-points, 294-point k-mesh for the density of states): 52 s on 16 vCPUs (AMD EPYC)."]}}